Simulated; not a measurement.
{"formula": "C13H9NO2", "space_group": "P2_1", "property": "Bader charges", "method": {"name": "r²SCAN+rVV10, with Bader's analysis of the density", "program": "our DFT code", "known_error": "In our tests on over 100 crystals, our DFT code's and VASP's mean charges of an element differed by 0.01 e in the median, and by about 0.3 e at most, in perchlorates, where our DFT code's match a calculation with all the electrons."}, "notes": ["Sites are numbered by element in the order of the structure's list, and are given only where an element's atoms differ by 0.05 e or more.", "A Bader charge is not an oxidation state: in a salt it's usually smaller, and in an alloy it also counts how the atoms share the space.", "Our own script averages the atoms' charges, and gives any maximum of the density on a bond between two like atoms of a non-metal or metalloid to those atoms.", "The remaining notes are on the crystal's structure and ground state.", "In a crystal of molecules, the gap in r²SCAN+rVV10 was typically 35 to 45% narrower than by G₀W₀ in our tests."], "structure": {"cell": {"a": 5.839, "b": 3.732, "c": 21.518, "beta": 91.01}, "sites": [["C", "2a", 0.0071, 0, 0.0965], ["C", "2a", 0.0391, 0.0977, 0.1581], ["C", "2a", 0.063, 0.3705, 0.4009], ["C", "2a", 0.1296, 0.301, 0.2885], ["C", "2a", 0.1789, 0.0581, 0.0536], ["C", "2a", 0.1922, 0.5147, 0.4495], ["C", "2a", 0.245, 0.258, 0.1781], ["C", "2a", 0.2786, 0.3644, 0.2428], ["C", "2a", 0.3833, 0.2158, 0.0731], ["C", "2a", 0.3903, 0.5789, 0.362], ["C", "2a", 0.3976, 0.6464, 0.4254], ["C", "2a", 0.417, 0.3155, 0.1347], ["C", "2a", 0.4574, 0.1628, 0.6869], ["H", "2a", 0.0307, 0.6618, 0.7179], ["H", "2a", 0.0968, 0.5478, 0.8093], ["H", "2a", 0.1023, 0.7417, 0.601], ["H", "2a", 0.1531, 0.3758, 0.918], ["H", "2a", 0.1401, 0.5219, 0.4973], ["H", "2a", 0.152, 0.9787, 0.0056], ["H", "2a", 0.4241, 0.9414, 0.8506], ["H", "2a", 0.4653, 0.2795, 0.5497], ["H", "2a", 0.518, 0.2622, 0.0399], ["O", "2a", 0.2805, 0.3327, 0.6817], ["O", "2a", 0.4819, 0.5411, 0.2545], ["N", "2a", 0.1844, 0.4089, 0.3481]], "relaxed_in": "r²SCAN+rVV10", "starting_structure": "a measured one from the Crystallography Open Database"}, "values": {"mean_charges_e": {"C": 0.24, "H": 0.08, "O": -1.19, "N": -1.39}, "charges_of_unlike_sites_e": {"C1": -0.03, "C2": -0.03, "C3": 0.4, "C4": 0.44, "C5": -0.04, "C6": -0.02, "C7": 0.01, "C8": 0.48, "C9": -0.03, "C10": 0.37, "C11": -0.01, "C12": -0.02, "C13": 1.55, "H1": 0.18, "H2": 0.06, "H3": 0.13, "H4": 0.04, "H5": 0.07, "H6": 0.04, "H7": 0.07, "H8": 0.09, "H9": 0.04, "O1": -1.24, "O2": -1.15}, "mean_basin_volumes_Å3": {"C": 10.2, "H": 6.6, "O": 16.0, "N": 10.7}}, "ground_state": {"method": "r²SCAN+rVV10", "program": "our DFT code", "energy_above_hull_meV_per_atom": 237, "magnetic_order": "none"}, "run_times": {"this_property": ["Our DFT code, r²SCAN+rVV10 single point with Bader charges (50 atoms, 80 k-points): 32 s on 16 vCPUs (Intel Xeon)."]}}